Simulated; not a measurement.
{"formula": "AgZn2AlTe4", "space_group": "I-42m", "property": "band gap", "method": {"name": "HSE06, without phonons or spin–orbit coupling, but for the values that name the coupling", "program": "dft", "known_error": "In our tests on 80 compounds of Cu or Ag, HSE06 missed the measured gap by 0.35 eV on average, and was usually too narrow."}, "notes": ["The change that spin–orbit coupling makes to the gap is from HSE06 made self-consistent with it."], "structure": {"cell": {"a": 6.202, "c": 12.132}, "sites": [["Ag", "2a", 0, 0, 0], ["Zn", "4d", 0, 0.5, 0.25], ["Al", "2b", 0, 0, 0.5], ["Te", "8i", 0.2405, 0.2405, 0.3718]], "relaxed_in": "r²SCAN+rVV10", "starting_structure": "a calculated one, made by putting other elements into a structure from the Materials Project or the Crystallography Open Database and relaxing it with the learned potential PET-OMat"}, "values": {"band_gap_eV": 2.08, "gap_type": "direct", "valence_top_at": "Γ", "conduction_bottom_at": "Γ", "least_direct_gap_eV": 2.08, "band_gap_with_spin_orbit_eV": 1.83, "least_direct_gap_with_spin_orbit_eV": 1.83}, "ground_state": {"method": "r²SCAN+rVV10", "program": "dft", "energy_above_hull_meV_per_atom": 5, "band_gap_eV": 1.62, "band_gap_with_spin_orbit_eV": 1.4, "magnetic_order": "none"}, "run_times": {"this_property": ["HSE06 single point with band energies (8 atoms, 75 k-points, bands at 2 k-points): 61 s on 16 vCPUs (AMD EPYC).", "HSE06 single point (8 atoms, 16 k-points): 13 s on 16 vCPUs (AMD EPYC).", "HSE06+SOC single point (8 atoms, 16 k-points): 64 s on 16 vCPUs (AMD EPYC).", "Together these used 37 vCPU-minutes."]}}